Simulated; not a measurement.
{"formula": "YWN2", "space_group": "Pnma", "property": "surface energy and work function", "of": {"face": "(1 1 2)", "termination": "N, with N at 0.27 Å and YW at 0.99 Å beneath it as cut"}, "method": {"name": "r²SCAN on a slab", "program": "dft", "known_error": "In our r²SCAN tests, work functions were 0.2 eV too low on average and up to 0.7 (37 faces of 16 crystals), and five elements' mean surface energies within 21% of measurement; compounds' are untested."}, "notes": ["The surface stress is rough: in our test on one face of a metal, it went from 0.8 to 1.9 N/m with the mesh and the thickness.", "The cut isn't flat, but goes round some atoms.", "The cut breaks 18.0 Y–N (2.32 to 2.44 Å), 18.0 Y–W (3.17 to 3.39 Å), 10.3 Y–Y (3.19 to 3.60 Å), 7.7 W–N (2.15 to 2.25 Å) and 7.7 W–W (2.63 to 3.19 Å) bonds per nm², for the two new faces together.", "The slab is bare and stoichiometric. A learned potential (PET-OMat) chose its cut and starting positions, from which r²SCAN relaxed it. A reconstruction may have been missed, and no other thickness was tried.", "The values leave out spin–orbit coupling."], "structure": {"cell": {"a": 5.715, "b": 3.191, "c": 10.5}, "sites": [["Y", "4c", 0.0785, 0.25, 0.1458], ["W", "4c", 0.4358, 0.25, 0.9065], ["N", "4c", 0.1651, 0.25, 0.7503], ["N", "4c", 0.2617, 0.25, 0.4927]], "relaxed_in": "r²SCAN", "starting_structure": "a calculated one, made by putting other elements into a structure from the Materials Project or the Crystallography Open Database and relaxing it with the learned potential PET-OMat", "slab": {"atoms": 80, "thickness_A": 12.3, "surface_cell": {"a": 6.55, "b": 12.29, "gamma": 75.3}}}, "values": {"surface_energy_J_per_m2": 1.9, "work_function_eV": 3.59, "tensile_surface_stress_averaged_over_directions_N_per_m": 1.3, "outer_atoms_move_out_from_slab_middle_A": {"N": -0.25}}, "ground_state": {"method": "r²SCAN", "program": "dft", "energy_above_hull_meV_per_atom": 0, "magnetic_order": "none"}, "notes_on_the_results": {"notes": ["Another cut of this face gives 1.84 J/m²."]}, "run_times": {"this_property": ["The learned potential PET-OMat, first guess at the structure, which DFT may not use (16 atoms): 11 s on 4 vCPUs (AMD EPYC).", "The learned potential PET-OMat, screening and relaxations of candidate slabs, 3 runs (at most 112 atoms): from 79 s (1 face) to 4.0 min (15 faces) on 16 vCPUs, summing to 7.2 min.", "r²SCAN relaxation in a fixed cell, 2 runs (80 atoms, 18 k-points, cell with vacuum, 7 steps): 80 to 99 s each on 16 vCPUs (AMD EPYC).", "r²SCAN single point (80 atoms, 45 k-points, cell with vacuum): 1.8 min on 16 vCPUs (AMD EPYC).", "r²SCAN single point (16 atoms, 1,215 k-points): 91 s on 4 vCPUs (AMD EPYC 9R45).", "r²SCAN single point (80 atoms, 45 k-points, cell with vacuum): 6 s on one H100 GPU.", "r²SCAN relaxation in a fixed cell, 2 runs (32 atoms, cell with vacuum): 49 s (42 k-points, 7 steps) and 51 s (48 k-points, 8 steps) on 16 vCPUs (AMD EPYC).", "r²SCAN single point, 4 runs: from 21 s (16 atoms, 1,224 k-points) to 47 s (32 atoms, 90 k-points, cell with vacuum) on 16 vCPUs (AMD EPYC), summing to 2.4 min.", "Together these used 4.4 vCPU-hours and 6 s of an H100.", "These runs were for 4 cuts of its faces together."]}}